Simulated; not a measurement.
{"material": "amorphous Hf₈₃Y₁₂Si₅ oxide", "family": "amorphous high-κ oxides", "design": {"base": "Hf", "second": "Y", "second_percent": 12, "third": "Si", "third_percent": 5, "fourth": null, "fourth_percent": 0, "nitrogen": 0}, "nominal_atomic_percent": {"Hf": 28.23, "O": 65.99, "Si": 1.7, "Y": 4.08}, "method": "One cell of this glass, which learned potentials quenched from the melt and DFT then relaxed. One cell's values scatter about the glass's. Springs kept the hot anions from pairing. So fast a quench leaves more disorder than a real glass has, and the composition may really crystallise or unmix. VASP then calculated the cells in r²SCAN+rVV10 at one k-point, without spin. A cell counts as relaxed if no force is over 0.15 eV/Å. A learned potential proposes how the ions follow a strain or a field, and directions in which it slides are pinned. That can leave one cell's modulus a fifth too high. The moduli are Voigt's averages, an upper bound. Neighbours are counted within 1.32 times the cation's usual distance to its three nearest anions, and their means are over the cations. The mean bond length averages each kind of bond's median. The formation energy is from the elements' crystals and molecules, whose runs had their own cutoff and k-meshes, with no correction. The electrons' responses are plain r²SCAN's. The spectrum is of independent electrons on a finer mesh, with the empty bands raised by HSE06's shift. Tauc's line is fitted where α is 30,000 to 200,000 per cm, and no gap is given where it ends well below the cells' lowest transitions. The index is at 633 nm, from ε∞ in a finite field, with that spectrum's dispersion.", "check_against_measurements": {"summary": "Against measurements on dense films and bulk glasses of oxides and oxynitrides, this method's mean error, and its root-mean-square error in a change, were: density 1% low and 5% (45 cases); Young's modulus 18% low and 21% (29 cases); index 1% high and 3% (34 cases); dielectric constant κ 3% low and 37% (76 cases); Tauc gap 13% low and 23% (31 cases, and 1 with no value). Over amorphous materials of all sorts, they were 1% high and 2% for 50 bond lengths, and 1% high and 13% for 53 coordination numbers. No formation energy or thermal conductivity was compared.", "properties": {"density": {"bar": "met", "least_change_taken_as_resolved": "12%"}, "Young's modulus": {"bar": "missed, with an error in a change of 21% (23% among films), against a bar of 11% and 64% for predicting no change", "least_change_taken_as_resolved": "26%"}, "refractive index": {"bar": "missed, with an error in a change of 4.1% among films, against a bar of 3.5% and 19% for predicting no change", "least_change_taken_as_resolved": "7%"}, "dielectric constant κ": {"bar": "missed, with an error in a change of 37% (45% among films), against a bar of 15% and 90% for predicting no change", "least_change_taken_as_resolved": "57%"}, "Tauc gap": {"bar": "missed, with an error in a change of 23%, against a bar of 9% and 39% for predicting no change", "least_change_taken_as_resolved": "26%"}, "mean bond length": {"bar": "missed, with an error in a change of 2.7% among films, against a bar of 2% and 22% for predicting no change", "least_change_taken_as_resolved": "4%"}, "mean coordination number": {"bar": "missed, with an error in a change of 13% (15% among films), against a bar of 10% and 69% for predicting no change", "least_change_taken_as_resolved": "17%"}}}, "atoms_in_the_cell": {"Hf": 28, "O": 66, "Si": 2, "Y": 4}, "density_g_per_cm3": 8.705, "youngs_modulus_gpa": 149.244, "mean_coordination": 6.265, "mean_bond_length_angstrom": 2.118, "formation_energy_ev_per_atom": -3.695, "static_dielectric_constant": 19.072, "refractive_index": 2.066, "tauc_gap_ev": 5.416, "bulk_modulus_gpa": 132.78, "shear_modulus_gpa": 56.847, "electronic_dielectric_constant": 4.147, "hse06_gap_between_levels_at_gamma_ev": 5.321, "failures": [], "structure_from_the_learned_potential": {"cubic_cell_side_angstrom": 10.748, "positions_angstrom": {"Hf": [[7.421, 2.306, 1.453], [1.619, 7.029, 0.237], [1.954, 1.72, 8.847], [7.171, 7.9, 3.169], [8.828, 9.419, 6.025], [5.166, 5.566, 3.532], [10.681, 4.46, 8.624], [9.111, 9.302, 0.977], [3.681, 3.618, 1.815], [9.009, 5.788, 1.186], [5.551, 6.416, 0.311], [4.778, 1.371, 7.177], [8.202, 4.175, 4.028], [10.387, 6.701, 5.479], [6.714, 6.587, 6.348], [10.014, 1.889, 6.467], [5.223, 1.634, 3.835], [3.107, 6.911, 6.102], [7.499, 3.953, 8.933], [3.387, 9.13, 2.859], [1.826, 1.758, 3.81], [2.704, 3.802, 6.106], [0.287, 9.436, 9.143], [8.276, 7.695, 8.949], [1.797, 9.874, 5.75], [4.01, 1.039, 0.345], [1.174, 5.124, 3.143], [7.358, 0.59, 8.861]], "O": [[1.025, 0.172, 7.994], [0.97, 1.004, 5.566], [8.595, 0.762, 1.961], [7.318, 5.808, 2.864], [1.984, 0.892, 0.064], [3.598, 10.443, 6.631], [3.58, 2.067, 5.278], [7.451, 9.391, 4.521], [1.339, 5.442, 9.707], [6.738, 4.886, 5.23], [8.03, 9.539, 9.791], [2.578, 5.39, 7.355], [5.338, 4.828, 1.486], [1.441, 3.634, 4.594], [6.358, 2.34, 8.154], [1.973, 8.66, 9.807], [10.095, 9.748, 2.683], [4.31, 9.838, 1.061], [5.774, 7.321, 4.643], [3.773, 0.632, 9.071], [8.715, 3.838, 1.861], [9.154, 4.854, 10.004], [0.561, 2.821, 9.766], [8.81, 0.346, 7.384], [9.327, 3.119, 5.206], [10.699, 8.807, 5.452], [2.093, 10.404, 3.745], [6.033, 0.277, 10.531], [10.113, 7.9, 10.463], [5.271, 7.41, 2.212], [8.92, 7.61, 2.148], [0.285, 5.858, 1.436], [9.964, 5.406, 3.909], [10.426, 5.741, 7.126], [5.871, 10.467, 7.86], [5.725, 4.918, 9.576], [7.573, 6.767, 0.001], [10.292, 10.597, 10.604], [3.512, 3.024, 10.597], [0.949, 3.023, 7.286], [3.58, 6.496, 10.557], [7.021, 9.265, 1.521], [5.524, 8.383, 10.088], [2.094, 8.346, 7.164], [7.882, 2.284, 10.228], [4.003, 5.252, 5.286], [3.364, 1.577, 2.461], [7.613, 5.889, 8.013], [2.119, 7.985, 1.902], [1.517, 6.4, 4.778], [10.734, 1.535, 3.023], [5.452, 2.067, 1.507], [9.243, 0.426, 4.86], [3.344, 8.491, 4.795], [7.123, 2.498, 3.491], [1.58, 3.344, 2.083], [5.945, 1.026, 5.593], [4.965, 10.346, 3.58], [8.423, 7.203, 5.292], [9.086, 3.201, 7.893], [3.462, 2.871, 7.821], [7.347, 8.431, 7.226], [4.83, 7.494, 7.111], [4.722, 3.579, 3.561], [3.13, 5.428, 2.669], [9.813, 8.46, 7.865]], "Si": [[9.605, 0.393, 3.286], [5.828, 9.543, 0.437]], "Y": [[3.859, 9.093, 8.54], [5.452, 9.513, 5.569], [0.167, 1.813, 0.809], [3.505, 4.758, 9.219]]}}, "structure_relaxed_by_dft": {"cubic_cell_side_angstrom": 10.724, "positions_angstrom": {"Hf": [[7.392, 2.289, 1.444], [1.603, 7.029, 0.228], [1.954, 1.725, 8.832], [7.163, 7.881, 3.178], [8.813, 9.4, 6.02], [5.151, 5.556, 3.534], [10.673, 4.459, 8.597], [9.103, 9.277, 0.973], [3.673, 3.615, 1.804], [8.993, 5.774, 1.204], [5.538, 6.407, 0.305], [4.781, 1.371, 7.17], [8.183, 4.149, 4.014], [10.344, 6.696, 5.444], [6.667, 6.563, 6.341], [10.001, 1.882, 6.46], [5.206, 1.619, 3.832], [3.063, 6.895, 6.119], [7.501, 3.937, 8.911], [3.399, 9.076, 2.856], [1.821, 1.746, 3.786], [2.703, 3.786, 6.078], [0.288, 9.409, 9.095], [8.241, 7.664, 8.92], [1.801, 9.86, 5.732], [3.998, 1.039, 0.347], [1.168, 5.108, 3.129], [7.366, 0.589, 8.86]], "O": [[1.033, 0.175, 7.957], [0.968, 1.001, 5.538], [8.563, 0.742, 1.955], [7.291, 5.79, 2.865], [1.969, 0.893, 0.059], [3.6, 10.414, 6.617], [3.573, 2.045, 5.261], [7.439, 9.379, 4.51], [1.344, 5.432, 9.688], [6.725, 4.862, 5.22], [8.009, 9.512, 9.772], [2.518, 5.362, 7.34], [5.323, 4.832, 1.491], [1.436, 3.623, 4.58], [6.355, 2.339, 8.144], [1.974, 8.665, 9.797], [10.095, 9.732, 2.672], [4.302, 9.811, 1.058], [5.756, 7.31, 4.641], [3.774, 0.644, 9.051], [8.682, 3.816, 1.848], [9.144, 4.865, 9.975], [0.548, 2.823, 9.737], [8.816, 0.337, 7.392], [9.325, 3.116, 5.19], [10.682, 8.794, 5.432], [2.108, 10.379, 3.729], [6.041, 0.296, 10.53], [10.116, 7.886, 10.426], [5.244, 7.407, 2.22], [8.916, 7.591, 2.152], [0.286, 5.836, 1.417], [9.928, 5.393, 3.866], [10.376, 5.734, 7.093], [5.87, 10.447, 7.854], [5.72, 4.918, 9.559], [7.565, 6.765, 0.012], [10.258, 10.579, 10.55], [3.483, 3.023, 10.558], [0.955, 3.009, 7.267], [3.576, 6.507, 10.521], [7.017, 9.241, 1.528], [5.532, 8.369, 10.063], [2.066, 8.332, 7.173], [7.911, 2.266, 10.205], [4.011, 5.25, 5.311], [3.362, 1.564, 2.437], [7.587, 5.863, 7.992], [2.107, 7.944, 1.915], [1.506, 6.374, 4.774], [10.696, 1.541, 3.015], [5.42, 2.113, 1.47], [9.22, 0.428, 4.861], [3.332, 8.452, 4.795], [7.1, 2.478, 3.474], [1.573, 3.328, 2.083], [5.949, 1.027, 5.586], [4.958, 10.314, 3.579], [8.385, 7.187, 5.269], [9.074, 3.193, 7.864], [3.466, 2.873, 7.798], [7.301, 8.399, 7.196], [4.797, 7.461, 7.122], [4.695, 3.569, 3.561], [3.124, 5.421, 2.674], [9.768, 8.437, 7.827]], "Si": [[9.576, 0.391, 3.283], [5.832, 9.528, 0.443]], "Y": [[3.852, 9.073, 8.544], [5.446, 9.48, 5.58], [0.131, 1.81, 0.792], [3.5, 4.757, 9.189]]}}, "run_times": ["melt and quench on the learned potential PET-MAD-S 1.6 (with VASP's single points, to correct its pressure), 6 runs (100 atoms): 3,410 to 7,679 s each on 4 vCPUs (AMD EPYC, Intel Xeon).", "r²SCAN+rVV10 relaxation in VASP, 6 runs (100 atoms): 281 to 565 s each on 16 vCPUs (AMD EPYC, Intel Xeon).", "r²SCAN response to a field in VASP, 4 runs (100 atoms): 904 to 2,010 s each on 16 vCPUs (AMD EPYC, Intel Xeon).", "r²SCAN+rVV10 force constants in VASP, 4 runs (100 atoms): 610 to 1,058 s each on 16 vCPUs (AMD EPYC).", "r²SCAN+rVV10 elastic constants in VASP, 5 runs (100 atoms): 886 to 1,366 s each on 16 vCPUs (AMD EPYC).", "HSE06 levels in VASP, 4 runs (100 atoms): 315 to 647 s each on 16 vCPUs (AMD EPYC).", "r²SCAN optical spectrum in VASP, 4 runs (100 atoms): 577 to 951 s each on 16 vCPUs (AMD EPYC, Intel Xeon).", "r²SCAN+rVV10 elastic constants in VASP, with no result: 1,211 s on 16 vCPUs (AMD EPYC)."]}